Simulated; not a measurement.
{"formula": "GaAs", "crystal": "GaAs", "space_group": "F-43m", "property": "how much a point defect lowers the lattice thermal conductivity", "of": {"defect": "P on As's site", "site": "4c (0.25, 0.25, 0.25)", "charge": 0, "unpaired_electrons": 0, "guest's_distance_from_that_site_in_r²SCAN_Å": 0.0, "masses_amu": {"P": 31.0, "As": 74.9}, "1e20_per_cm3_as_percent_of_the_atoms": 0.23}, "series": ["Defects on As's site in GaAs, at a charge of 0, as scatterers of heat", "P on As's site in GaAs, at each charge, as a scatterer of heat", "P on As's site in different crystals, at a charge of 0, as a scatterer of heat"], "method": {"programs": "VASP 6.6.1 for the forces, phono3py 4.13 for three-phonon scattering and the Boltzmann equation, FourPhonon 1.3 for four-phonon scattering, and our own scripts for the sum over the three lowest branches, isotope scattering (by Tamura's formula), relaxations, force constants and T-matrix", "steps": ["The defect's spin and starting structure were taken from a separate search of ours in VASP, among several structures. By that search's energies in r²SCAN, set against HSE06's band edges, this is its stable charge for Fermi levels from 0 to 1.36 eV above the valence-band top, in a gap of 1.36 eV.", "It was relaxed in r²SCAN in supercells of 64 and 216 sites, and from r²SCAN's structure in HSE06 and in PBEsol in 64, each at that method's own lattice constants. Since one k-point can distort a defect in the small supercell, r²SCAN relaxed it there with 4 symmetric ones, and the force that one alone then leaves was taken out of the other two methods' relaxations. Its distances and stretching constants are given for the large supercell in r²SCAN, and for the small one in the other two.", "In each of those, force constants were calculated for the guest and its first neighbours, and for any far-moved or spin-bearing atoms and their neighbours, by moves of ±0.02 Å, with symmetry used for equivalent atoms. In r²SCAN's small supercell that was done for the nearest 17 atoms, out to about the second neighbours, and every method takes the outer ones' part from there. HSE06 and PBEsol take the change from the small supercell to the large one from r²SCAN. Further out, to about 11 Å, the change in the force constants comes from the defect's strain and the pure crystal's third-order constants.", "Each phonon's rate of scattering is the T-matrix's, which holds to all orders for one defect in an endless crystal (after Mingo and others, 2010). It's averaged over the defect's orientations, multiplied by the concentration, and added to the phonon's other rates. A rate that is given for a frequency is a weighted mean over the phonons within about 12% of it, each scaled to it as the fourth power (or within about 20% and as the square, for the pure crystal's). So near a sharp resonance it can be far from the rate at that very frequency. Mass and bonds interfere, so their separate parts don't add up to the whole. A resonance here is a frequency at which one scattering channel's phase shift rises through an odd multiple of π/2, where that channel scatters as strongly as it can. It may be sharp or very broad, and is counted only if the shift goes on by at least 0.1π before it falls back. The shifts are found with the crystal's spectrum smoothed over about 0.2% of its highest frequency, so a resonance that needs a sharper feature of that spectrum, such as a flat band's edge, isn't counted. In 200 tests on coarser grids of frequencies and wavevectors, 96% gave the same result within 3%. In the others the lowest resonance moved by up to 60%, or was found on only one grid.", "The pure crystal was relaxed in each method, at 0 K and with no thermal expansion. HSE06's was relaxed in r²SCAN with the hybrid's change in the forces and stress added, as found in a supercell of 64 atoms.", "Its harmonic force constants come from moving each atom by ±0.02 Å, in r²SCAN in a supercell of 216 atoms. HSE06's and PBEsol's are those, plus the method's own difference from r²SCAN in 64 atoms. Each supercell has one k-point, away from Γ, and a cutoff of 420 eV. The host's Ga has its d shell in the PAW core. The dipoles' long-range part has VASP's Born charges in PBEsol, and the electronic permittivity in r²SCAN from our DFT code. It's multiplied by 1.01 in HSE06 and 0.88 in PBEsol, as fitted to their distant force constants.", "Its third- and fourth-order constants were fitted to the forces in small, randomly shaken supercells, in r²SCAN and in PBEsol. HSE06 has no fit of its own. It takes r²SCAN's, with the third order multiplied by 1.03, the ratio of the two methods' cubic forces in one shaken supercell.", "The conductivity is the lattice's alone, with three-phonon, four-phonon and natural isotope scattering, and is a mean over directions unless one is named. Relaxation times were summed over a mesh of 29,791 wavevectors, except in the three lowest branches, which our own script summed over 6,000 distinct ones that crowd towards Γ. There the three- and four-phonon rates are interpolated, with the three-phonon ones near Γ calculated on meshes two and four times as fine. For longer waves than were calculated, both are taken to fall as the square of the frequency. What the full solution of the Boltzmann equation adds to the relaxation times' result was taken from a mesh of 9,261 wavevectors, and the tunnelling between branches was added."], "known_error": "This method missed our pass mark against measurements at 300 K. For 11 impurities that give few free carriers, r²SCAN's added thermal resistivity is typically off by a factor of 1.6, either way, where the mark was 1.5. The worst three are off by 2.5 to 3, and the conductivity itself typically by 22%. Of 21 pairs of their samples that differ clearly, 15 are in the right order. A twelfth impurity gave no result. The change in the force constants is cut off beyond the nearest atoms, in every method alike. Against r²SCAN's own forces for a frozen sound wave, on ten dopants, that put the bonds' part of the scattering off by about 10% in the middle of the acoustic band, and by a typical factor of 1.5 (2.7 at worst) at the lowest frequencies tested, either way. Against published calculations of 12 defects, r²SCAN's added resistivity is within 40% for nine. For three shallow dopants it's about two to four times smaller than theirs, which we haven't explained."}, "results": {"r²SCAN": {"mean_conductivity_at_300_K_W_per_m_K": {"pure": 43.2, "1e17 per cm³": 43.2, "1e18 per cm³": 43.1, "1e19 per cm³": 42.5, "1e20 per cm³": 38.0, "1e21 per cm³": 24.0}, "defects_per_cm3_that_lower_it_by": {"a tenth": 7.9e+19, "half": "over 1e21"}, "with_1e20_defects_per_cm3": {"fall_at_300_K_percent": 12, "added_thermal_resistivity_at_300_K_m_K_per_kW": 3.2, "conductivity_at_300_K_with_part_of_the_scattering_W_per_m_K": {"the change of mass alone": 39.2, "the change of the bonds alone": 42.2}, "other_conductivities_W_per_m_K": {"at 200 K": {"pure": 70.5, "with_defects": 58.4}, "at 400 K": {"pure": 30.7, "with_defects": 27.9}, "at 600 K": {"pure": 19.0, "with_defects": 17.9}, "with boundaries that limit free paths to 20 nm, at 300 K": {"pure": 7.19, "with_defects": 6.7}, "with boundaries that limit free paths to 100 nm, at 300 K": {"pure": 16.6, "with_defects": 14.6}, "with boundaries that limit free paths to 1000 nm, at 300 K": {"pure": 31.2, "with_defects": 27.0}}, "below_which_half_of_the_heat_is_carried_by_relaxation_times_at_300_K": {"frequency_THz": {"pure": 1.8}, "free_path_nm": {"pure": 190}}, "mean_scattering_rates_of_phonons_at_300_K_per_ns": {"0.5 THz": {"by_the_defects": 0.0046, "by_their_mass_alone": 0.0042, "by_their_bonds_alone": 0.00039, "in_the_pure_crystal": 2.2}, "1 THz": {"by_the_defects": 0.082, "by_their_mass_alone": 0.074, "by_their_bonds_alone": 0.0078, "in_the_pure_crystal": 4.8}, "1.5 THz": {"by_the_defects": 0.55, "by_their_mass_alone": 0.46, "by_their_bonds_alone": 0.07, "in_the_pure_crystal": 9.0}, "2 THz": {"by_the_defects": 3.8, "by_their_mass_alone": 2.6, "by_their_bonds_alone": 0.8, "in_the_pure_crystal": 30}, "3 THz": {"by_the_defects": 22, "by_their_mass_alone": 10, "by_their_bonds_alone": 4.2, "in_the_pure_crystal": 49}, "4 THz": {"by_the_defects": 4.0, "by_their_mass_alone": 3.4, "by_their_bonds_alone": 0.051, "in_the_pure_crystal": 85}}}, "lowest_resonance": "none up to 4.7 THz, below which over 90% of the pure crystal's heat is carried", "the_guest's_neighbours": [{"to": "4 Ga", "distance_Å": 2.39, "stretching_constant_eV_per_Å2": 5.7}], "As's_neighbours_in_the_pure_crystal": [{"to": "4 Ga", "distance_Å": 2.46, "stretching_constant_eV_per_Å2": 5.9}], "principal_stiffnesses_against_moving_that_atom_alone_eV_per_Å2": {"P": [11.7, 11.7, 11.7], "As in the pure crystal": [11.4, 11.4, 11.4]}}, "HSE06": {"mean_conductivity_at_300_K_W_per_m_K": {"pure": 46.9, "1e17 per cm³": 46.9, "1e18 per cm³": 46.8, "1e19 per cm³": 46.2, "1e20 per cm³": 41.2, "1e21 per cm³": 25.9}, "defects_per_cm3_that_lower_it_by": {"a tenth": 7.8e+19, "half": "over 1e21"}, "with_1e20_defects_per_cm3": {"fall_at_300_K_percent": 12, "added_thermal_resistivity_at_300_K_m_K_per_kW": 2.9, "conductivity_at_300_K_with_part_of_the_scattering_W_per_m_K": {"the change of mass alone": 42.5, "the change of the bonds alone": 46.0}, "other_conductivities_W_per_m_K": {"at 200 K": {"pure": 76.5, "with_defects": 63.4}, "at 400 K": {"pure": 33.4, "with_defects": 30.4}, "at 600 K": {"pure": 20.8, "with_defects": 19.5}, "with boundaries that limit free paths to 20 nm, at 300 K": {"pure": 7.42, "with_defects": 6.91}, "with boundaries that limit free paths to 100 nm, at 300 K": {"pure": 17.3, "with_defects": 15.3}, "with boundaries that limit free paths to 1000 nm, at 300 K": {"pure": 33.3, "with_defects": 28.8}}, "below_which_half_of_the_heat_is_carried_by_relaxation_times_at_300_K": {"frequency_THz": {"pure": 1.8}, "free_path_nm": {"pure": 220}}, "mean_scattering_rates_of_phonons_at_300_K_per_ns": {"0.5 THz": {"by_the_defects": 0.0044, "by_their_mass_alone": 0.004, "by_their_bonds_alone": 0.00033, "in_the_pure_crystal": 1.9}, "1 THz": {"by_the_defects": 0.077, "by_their_mass_alone": 0.07, "by_their_bonds_alone": 0.0066, "in_the_pure_crystal": 4.4}, "1.5 THz": {"by_the_defects": 0.5, "by_their_mass_alone": 0.42, "by_their_bonds_alone": 0.057, "in_the_pure_crystal": 7.9}, "2 THz": {"by_the_defects": 3.3, "by_their_mass_alone": 2.3, "by_their_bonds_alone": 0.61, "in_the_pure_crystal": 27}, "3 THz": {"by_the_defects": 21, "by_their_mass_alone": 11, "by_their_bonds_alone": 3.8, "in_the_pure_crystal": 50}, "4 THz": {"by_the_defects": 4.0, "by_their_mass_alone": 3.3, "by_their_bonds_alone": 0.047, "in_the_pure_crystal": 70}}}, "lowest_resonance": "none up to 4.8 THz, below which over 90% of the pure crystal's heat is carried", "the_guest's_neighbours": [{"to": "4 Ga", "distance_Å": 2.39, "stretching_constant_eV_per_Å2": 5.9}], "As's_neighbours_in_the_pure_crystal": [{"to": "4 Ga", "distance_Å": 2.45, "stretching_constant_eV_per_Å2": 6.1}], "principal_stiffnesses_against_moving_that_atom_alone_eV_per_Å2": {"P": [12.2, 12.2, 12.2], "As in the pure crystal": [11.9, 11.9, 11.9]}}, "PBEsol": {"mean_conductivity_at_300_K_W_per_m_K": {"pure": 36.9, "1e17 per cm³": 36.9, "1e18 per cm³": 36.9, "1e19 per cm³": 36.5, "1e20 per cm³": 33.2, "1e21 per cm³": 21.9}, "defects_per_cm3_that_lower_it_by": {"a tenth": 1e+20, "half": "over 1e21"}, "with_1e20_defects_per_cm3": {"fall_at_300_K_percent": 10, "added_thermal_resistivity_at_300_K_m_K_per_kW": 3.0, "conductivity_at_300_K_with_part_of_the_scattering_W_per_m_K": {"the change of mass alone": 34.1, "the change of the bonds alone": 36.3}, "other_conductivities_W_per_m_K": {"at 200 K": {"pure": 61.0, "with_defects": 52.0}, "at 400 K": {"pure": 26.2, "with_defects": 24.3}, "at 600 K": {"pure": 16.1, "with_defects": 15.3}, "with boundaries that limit free paths to 20 nm, at 300 K": {"pure": 6.14, "with_defects": 5.77}, "with boundaries that limit free paths to 100 nm, at 300 K": {"pure": 13.6, "with_defects": 12.3}, "with boundaries that limit free paths to 1000 nm, at 300 K": {"pure": 25.8, "with_defects": 22.9}}, "below_which_half_of_the_heat_is_carried_by_relaxation_times_at_300_K": {"frequency_THz": {"pure": 1.6}, "free_path_nm": {"pure": 250}}, "mean_scattering_rates_of_phonons_at_300_K_per_ns": {"0.5 THz": {"by_the_defects": 0.0059, "by_their_mass_alone": 0.0052, "by_their_bonds_alone": 0.0006, "in_the_pure_crystal": 1.9}, "1 THz": {"by_the_defects": 0.11, "by_their_mass_alone": 0.095, "by_their_bonds_alone": 0.013, "in_the_pure_crystal": 5.0}, "1.5 THz": {"by_the_defects": 0.9, "by_their_mass_alone": 0.67, "by_their_bonds_alone": 0.15, "in_the_pure_crystal": 11}, "2 THz": {"by_the_defects": 6.1, "by_their_mass_alone": 3.8, "by_their_bonds_alone": 2.0, "in_the_pure_crystal": 44}, "3 THz": {"by_the_defects": 29, "by_their_mass_alone": 13, "by_their_bonds_alone": 7.4, "in_the_pure_crystal": 70}, "4 THz": {"by_the_defects": 4.4, "by_their_mass_alone": 3.6, "by_their_bonds_alone": 0.071, "in_the_pure_crystal": 130}}}, "lowest_resonance": {"frequency_THz": 3.2}, "the_guest's_neighbours": [{"to": "4 Ga", "distance_Å": 2.4, "stretching_constant_eV_per_Å2": 5.7}], "As's_neighbours_in_the_pure_crystal": [{"to": "4 Ga", "distance_Å": 2.46, "stretching_constant_eV_per_Å2": 5.9}], "principal_stiffnesses_against_moving_that_atom_alone_eV_per_Å2": {"P": [11.2, 11.2, 11.2], "As in the pure crystal": [10.9, 10.9, 10.9]}}}, "agreement": "At 300 K, 1e20 of these defects per cm³ lower the mean conductivity by 12% in r²SCAN, 12% in HSE06 and 10% in PBEsol. So the methods agree closely on the added resistivity, whose largest value is 1.08 times the smallest. Beside that of the As that it replaces, the guest's mean stiffness is 2% higher in r²SCAN, 2% higher in HSE06 and 3% higher in PBEsol. In every method the change of mass alone scatters more than that of the bonds. The lowest resonance is at 3.2 THz in PBEsol, but r²SCAN and HSE06 have none in the range that was searched.", "structure": {"host": {"cell_in_Å": {"r²SCAN": {"a": 5.672}, "HSE06": {"a": 5.667}, "PBEsol": {"a": 5.683}}, "sites_in_r²SCAN": [["Ga", "4a", 0.0, 0.0, 0.0], ["As", "4c", 0.25, 0.25, 0.25]], "starting_structure": "a measured one from the Crystallography Open Database"}, "the_guest's_place_in_r²SCAN_as_fractions_of_the_cell": [0.25, 0.25, 0.25], "nearby_atoms_in_r²SCAN_in_Å_from_the_guest_with_x_along_a_and_y_in_the_plane_of_a_and_b": [["P", 0.0, 0.0, 0.0], ["Ga", -1.38, -1.38, -1.38], ["Ga", 1.38, 1.38, -1.38], ["Ga", 1.38, -1.38, 1.38], ["Ga", -1.38, 1.38, 1.38], ["As", 2.82, 2.82, 0.0], ["As", -2.82, -2.82, 0.0], ["As", -2.82, 0.0, -2.82], ["As", 0.0, 2.82, -2.82], ["As", 2.82, 0.0, 2.82], ["As", 0.0, -2.82, 2.82], ["As", 2.82, -2.82, 0.0], ["As", 0.0, -2.82, -2.82], ["As", 2.82, 0.0, -2.82], ["As", -2.82, 2.82, 0.0], ["As", -2.82, 0.0, 2.82], ["As", 0.0, 2.82, 2.82]]}, "notes": {"on all the methods": ["These values are for this defect alone, spread at random, with no clusters or precipitates. The higher concentrations may be far more than the crystal can dissolve.", "Spin–orbit coupling is left out.", "In r²SCAN, the added resistivity at 1e20 per cm³ changes by 0.85% without the finest mesh of wavevectors, by relaxation times, and by 1.4% if the second neighbours' own force constants come from the strain alone.", "The pure crystal's own force constants and scattering rates were calculated once beforehand, in 113 core-hours, which the runs below leave out."]}, "run_times": ["r²SCAN relaxation in VASP, 2 runs (64 to 216 atoms): 290 to 460 s each on 32 vCPUs (Intel Xeon).", "r²SCAN relaxation in VASP (64 atoms): 70 s on 16 vCPUs (AMD EPYC).", "r²SCAN force constants in VASP (64 atoms): 692 s on 16 vCPUs (AMD EPYC).", "the change in the force constants, and the supercell's stability, 4 runs: 1 to 2 s each on 4 vCPUs (AMD EPYC, Intel Xeon).", "r²SCAN force constants in VASP, 2 runs (216 atoms): 1,626 to 1,879 s each on 32 vCPUs (AMD EPYC, Intel Xeon).", "the T-matrix, and the Boltzmann equation in phono3py, 3 runs: 280 to 418 s each on 16 vCPUs (AMD EPYC, Intel Xeon).", "the scattering's phase shifts, for any resonances, 3 runs: 95 to 112 s each on 16 vCPUs (Intel Xeon).", "HSE06 relaxation in VASP (64 atoms): 842 s on 16 vCPUs (AMD EPYC).", "HSE06 force constants in VASP (64 atoms): 914 s on 16 vCPUs (Intel Xeon).", "PBEsol relaxation in VASP (64 atoms): 67 s on 16 vCPUs (AMD EPYC).", "PBEsol force constants in VASP (64 atoms): 134 s on 16 vCPUs (Intel Xeon)."]}